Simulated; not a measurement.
{"formula": "C14H14CuN8O12", "space_group": "P-1", "property": "effective masses", "method": {"name": "r²SCAN+rVV10 without spin–orbit coupling or phonons, as the bare bands' conductivity masses, averaged over each edge's carriers at 300 K", "program": "The DFT code and BoltzTraP2 26.3.1"}, "notes": ["A carrier's mass is the harmonic mean over directions.", "The distance to the next band is the least at one k-point, among the states within 0.1 eV of the edge.", "A density-of-states mass is that of one band with both spins which would hold as many carriers.", "The moments are held in their order, which a real crystal may have lost at 300 K. Another order, even of nearly the same energy, can halve or double a heavy mass.", "Values are capped at 50 mₑ. A heavier mass is only rough, and the interpolation's noise can make it far too light.", "Coordinates of k are in the reciprocal axes of the conventional cell.", "The remaining notes are on the crystal's structure and ground state.", "Without a U, the gap in r²SCAN+rVV10 of a compound with moments on an open d shell can be several times too narrow.", "r²SCAN+rVV10 can choose the wrong magnetic order, or give one to a crystal that really has none."], "caution": "Some of these results are doubtful; see the notes after them.", "values": {"electron_mass_mₑ": "over 50", "electron_masses_by_direction_mₑ": {"along c": 22, "at 17° from the normal to the bc plane": "over 50", "at 17° from the normal to the ac plane": "over 50"}, "electron_density_of_states_mass_mₑ": 12, "effective_density_of_conduction_states_at_300_K_per_cm3": 1e+21, "conduction_bottom_at": "zone-boundary point k = (0, 0.5, 0)", "distance_to_the_next_conduction_band_of_its_spin_eV": 0.39, "distance_to_the_conduction_bottom_of_the_other_spin_eV": 0.42, "hole_mass_mₑ": "over 50", "hole_masses_by_direction_mₑ": {"at 22° from a": 39, "at 22° from the normal to the ac plane": 50, "at 6° from c": "over 50"}, "hole_density_of_states_mass_mₑ": 10, "effective_density_of_valence_states_at_300_K_per_cm3": 8.5e+20, "valence_top_at": "near k = (−0.45, 0.39, 0.18)", "distance_to_the_next_valence_band_of_its_spin_eV": 0.22, "distance_to_the_valence_top_of_the_other_spin_eV": 0.14}, "structure": {"cell": {"a": 6.998, "b": 7.925, "c": 8.911, "alpha": 71.21, "beta": 80.53, "gamma": 86.91}, "sites": [["Cu", "1a", 0, 0, 0], ["C", "2i", 0.1667, 0.7489, 0.8427], ["C", "2i", 0.1646, 0.18, 0.5606], ["C", "2i", 0.1758, 0.0036, 0.655], ["C", "2i", 0.2332, 0.2159, 0.3975], ["C", "2i", 0.2539, 0.8736, 0.5841], ["C", "2i", 0.3119, 0.0876, 0.327], ["C", "2i", 0.324, 0.9126, 0.4216], ["O", "2i", 0.1424, 0.5099, 0.352], ["O", "2i", 0.1601, 0.3001, 0.8782], ["O", "2i", 0.1832, 0.8511, 0.1366], ["O", "2i", 0.276, 0.4307, 0.1481], ["O", "2i", 0.4232, 0.1483, 0.9219], ["O", "2i", 0.4329, 0.3978, 0.7257], ["N", "2i", 0.1232, 0.919, 0.8186], ["N", "2i", 0.2171, 0.3967, 0.2922], ["N", "2i", 0.2434, 0.7154, 0.7064], ["N", "2i", 0.3389, 0.2825, 0.8425], ["H", "2i", 0.1069, 0.2854, 0.6074], ["H", "2i", 0.1456, 0.6457, 0.9576], ["H", "2i", 0.1562, 0.7263, 0.2001], ["H", "2i", 0.298, 0.593, 0.7009], ["H", "2i", 0.3243, 0.8611, 0.1022], ["H", "2i", 0.3593, 0.1268, 0.1987], ["H", "2i", 0.383, 0.8094, 0.3719]], "relaxed_in": "r²SCAN+rVV10", "starting_structure": "a measured one from the Crystallography Open Database"}, "ground_state": {"method": "r²SCAN+rVV10", "program": "dft", "energy_above_hull_meV_per_atom": 437, "magnetic_order": "ferromagnetic", "kind_of_order_is_decided_in_this_method": false}, "notes_on_the_results": {"notes": ["Electrons, whose edge lies at the zone-boundary point k = (0, 0.5, 0): 22.3 mₑ along c, 470 at 17° from the normal to the bc plane and 1000 at 17° from the normal to the ac plane, with a harmonic mean of 63. Their density-of-states mass, that of one band with both spins which would hold as many carriers as all their valleys do, is 11.7 mₑ. At the edge's own wavevector, the next band of its spin lies 0.47 eV higher. Among the states within 0.1 eV of the edge, that vertical distance falls to about 0.39 eV. The other spin's edge lies about 0.42 eV higher.", "Holes, whose edge lies at a point near k = (−0.45, 0.39, 0.18): 39.0 mₑ at 22° from a, 49.8 at 22° from the normal to the ac plane and 180 at 6° from c, with a harmonic mean of 58. Their density-of-states mass, that of one band with both spins which would hold as many carriers as all their valleys do, is 10.5 mₑ. At the edge's own wavevector, the next band of its spin lies 0.34 eV lower. Among the states within 0.1 eV of the edge, that vertical distance falls to about 0.22 eV. The other spin's edge lies about 0.14 eV lower.", "HSE06 puts the conduction bottom at zone-boundary point k = (0, 0, 0.5), so the electrons' masses may differ from these.", "HSE06 puts the valence top at zone-boundary point k = (0, 0.5, 0), so the holes' masses may differ from these.", "The gap of these bands, 1.88 eV, is well under HSE06's, 3.37, but HSE06 can overstate the gaps of such compounds, so either may be the nearer.", "The remaining notes are on the crystal's structure and ground state.", "Its volume ends 7% smaller than in the measured structure from which it began. The calculation leaves out thermal and zero-point expansion.", "The magnetic order is undecided, since the lowest states are too close to rank with confidence."], "on_the_method": {"known_error": "We have no test on magnets or on crystals of molecules or on bands as narrow as its electrons' and holes', whose masses depend strongly on the functional, and whose real carriers often hop as small polarons."}}, "run_times": {"this_property": ["r²SCAN+rVV10 single point with band energies, 5 runs (49 atoms, 96 k-points, spin-polarised): from 37 s (bands at 2 k-points) to 1.7 min (bands at 320 k-points) on 16 vCPUs (AMD EPYC), summing to 5.3 min.", "BoltzTraP2, band interpolation and Boltzmann transport (49 atoms, 14 bands, 61 irreducible k-points): 4 s on 4 vCPUs (AMD EPYC).", "Together these used 85 vCPU-minutes."]}}